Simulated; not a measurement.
{"formula": "Sc2In4O9", "space_group": "P-3c1", "property": "point defect", "of": {"defect": "N on O's site", "site": ["O", "12g", 0.0359, 0.3604, 0.9161]}, "method": {"name": "r²SCAN supercell at one k-point, searched from several starting structures in PBEsol, relaxed in VASP, given its energies by single points in our DFT code, corrected for its size, and set against HSE06's band edges", "program": "VASP 6.6.1 for the supercells' structures, with our DFT code for their energies, our DFT code for the band edges and the permittivity, and pydefect 0.10.1 for the correction", "known_error": "Twenty-four acceptors' levels were 0.26 eV from measured ones on average, and mostly too deep; formation energies were 0.5 eV off for Schottky and Frenkel pairs, nearly all in halides, and a like calculation of neutral oxygen vacancies was 0.8 eV off. All those tests but the oxygen vacancies' had VASP's energies for the supercells, and not our DFT code's. The cells weren't relaxed again in our DFT code, which would usually change the energies only slightly. A capture's relaxation and emission peak are more sensitive to that."}, "notes": ["No charge more positive than +3 was calculated, though it may reach one, so a level may be missing, and the formation energy too high. Only the nearest neighbours are listed, so longer bonds may be left out. HSE06 often makes so wide a gap too narrow, by a few tenths of an eV or, in the widest, by over 2 eV, so levels may lie further from one edge or both than is given, and one just inside the true gap may be missed. The edges' error also passes into the formation energies of charged states, and of those with a shallow or localised carrier.", "The remaining notes are on the crystal's structure and ground state.", "The gap in r²SCAN is typically 20 to 30% too narrow, by our tests."], "caution": "Some of these results are doubtful; see the notes after them.", "structure": {"cell": {"a": 5.441, "c": 14.524}, "sites": [["Sc", "4c", 0, 0, 0.1448], ["In", "4d", "1/3", "2/3", 0.0233], ["In", "4d", "1/3", "2/3", 0.3096], ["O", "6f", 0.2903, 0, 0.25], ["O", "12g", 0.0359, 0.3604, 0.9161]], "relaxed_in": "r²SCAN", "starting_structure": "a calculated one from the Alexandria database"}, "values": {"host_band_gap_eV": 4.01, "stable_charges": null, "transition_levels": [{"charges": "+3/0", "above_valence_band_eV": null, "below_conduction_band_eV": null}, {"charges": "0/-1", "above_valence_band_eV": 2.15, "below_conduction_band_eV": 1.86}], "formation_energy_with_fermi_level_at_valence_band_top_eV": {"+3": null, "+1": null, "0": 3.14, "-1": 5.29}, "formation_energy_with_fermi_level_in_mid_gap_eV": 3.14, "growth_for_these_energies": {"favours_the_defect": "most", "chemical_potentials_from_elements_at_0_K_eV": {"N": -1.03, "O": -3.07}, "in_equilibrium_with": ["the phases into which the crystal would decompose, in its place", "N₂ gas at 1000 K and 1 bar", "solid In₂O₃ from the Materials Project", "solid InO from Alexandria"]}, "unpaired_electrons": {"+3": null, "0": 1, "-1": 0}, "capture_of_a_carrier": {"charge_before": -1, "captures": "hole", "zero_phonon_line_eV": 2.15, "relaxation_energy_eV": 0.89, "mean_phonon_energy_meV": 53, "huang_rhys_factor": 16.6, "classical_barrier_to_nonradiative_capture_eV": 0.45, "emission_peak_if_radiative_eV": 1.26, "emission_width_at_300_K_eV": 0.58}}, "ground_state": {"method": "r²SCAN", "program": "our DFT code", "energy_above_hull_meV_per_atom": 41, "magnetic_order": "none"}, "notes_on_the_results": {"notes": ["Charges from +3 to −1 were calculated, in a supercell of 120 atoms whose images lie 10.9 Å apart. There, at one mean-value k-point, away from Γ, VASP relaxed 20 defect structures with PBEsol, and then, with r²SCAN, the best at each charge that the defect held. A relaxation stops, often at its first step in the second functional, once it is predicted to gain under 4 meV more in the first or 8 meV in the second, and that gain is counted. One that runs out of steps may have up to 50 meV left. The size correction (after Kumagai and Oba) uses a static permittivity of 13.3 to 15.8 by axis. Of two sites it is on the one that is lowest at a charge of −1, by 0.05 eV in PBEsol. Its other charges were started only there, and on another site its levels may differ.", "Aligned by the mean electrostatic potential, HSE06's valence-band top lies 0.71 eV below r²SCAN's, and its conduction-band bottom 0.23 eV above r²SCAN's, whose gap is 3.07 eV with the supercell's settings. Unless it is said below, a deep level stays put while those edges move, so its depth changes by that edge's shift.", "The formation energies and levels are from single points in our DFT code with r²SCAN, at the same k-point, on the structures that VASP relaxed: the perfect cell's and the defect's at charges of +3, +2, +1, 0 and −1. The elements' energies are our DFT code's too, as the chemical potentials are. The structures, the spins, the orbitals that decide which states count and the relaxation that follows a capture are VASP's. So are r²SCAN's own gap and band edges above, and the energy by which the perfect crystal traps a carrier, which therefore compares only roughly with the energies here.", "At a charge of −1, it has 1 Sc at 2.04 Å and 3 In at 2.09 to 2.18 Å, where O had 1 Sc at 2.07 Å and 3 In at 2.13 to 2.26 Å. At a charge of 0, with one unpaired electron and 75% of the atoms' spin on one N, it has 3 In at 2.13 to 2.30 Å and 1 Sc at 2.15 Å, where O had 1 Sc at 2.07 Å and 3 In at 2.13 to 2.26 Å. At a charge of +3, it has 2 O at 1.46 to 1.48 Å, where O had 1 Sc at 2.07 Å and 3 In at 2.13 to 2.26 Å (of which 1 Sc is now 2.32 Å away and 3 In are now 2.34 to 4.26 Å away), and lies 1.9 Å off the site.", "These energies put the crystal 41 meV per atom above its competing phases of other formulas, so it is taken as level with them, which narrows the chemical potentials' range or fixes them.", "At a charge of −1 the defect can capture a hole from the valence-band top, which frees 2.15 eV. The atoms then move, by 2.2 amu^½ Å in mass-weighted distance, and give 0.89 eV to phonons, so the emission peaks at 1.26 eV. Of that relaxation, 0.25 eV is the correction for the cell's size, mostly for the ions' polarisation beyond it. The motion and its forces are only those within the cell. By the forces that set off that motion, the phonons' mean energy is 53 meV, and so the Huang–Rhys factor is 17. That makes the band 0.51 eV wide at half its height in the cold, and 0.58 eV at 300 K. The two states' parabolas cross 0.45 eV up, which is the classical barrier to capture without light. Any error in HSE06's gap passes into these energies. Stiff modes rule the phonons' mean energy, so the Huang–Rhys factor is a lower bound. The hole is taken from its band's edge, though by this method it first traps itself in this crystal, by 0.29 eV, which would lower the zero-phonon line by as much. In our tests in GaN, this method's emission peaks were 0.15 to 0.9 eV too low.", "N₂ and O₂ are taken as no richer than at 1000 K and 1 bar, and all else is at 0 K. With the Fermi level near enough to the valence-band top its energy is below zero, so it would form until it had pushed the Fermi level back.", "With two or more holes, this defect may have a lower structure than the search found, since the atoms around it can then bond or move in more ways than were tried. So the values that this is likeliest to change aren't given, and the others are for the structures that were found."]}, "run_times": {"this_property": ["Our DFT code, r²SCAN single point, 7 runs: from 14 s (30 atoms, 36 k-points) to 5.9 min (120 atoms, 1 k-point, spin-polarised, charged cell) on 4 vCPUs (Intel Xeon), summing to 14 min.", "Our DFT code, HSE06 single point with band energies (30 atoms, 36 k-points, bands at 2 k-points): 3.5 min on 16 vCPUs (Intel Xeon).", "Our DFT code, r²SCAN single point with band energies (30 atoms, 54 k-points, bands at 4 k-points): 11 s on 4 vCPUs (Intel Xeon 6975P-C).", "Our DFT code, r²SCAN DFPT Γ-point phonons, permittivity and Born charges with their ground state (30 atoms, 36 k-points, further k-points of its own for the field's response): 2.0 min on 16 vCPUs (Intel Xeon).", "pydefect, finite-size charge corrections, 23 runs: 2 to 3 s each on 4 vCPUs, summing to 55 s.", "Its runs, timed or not, include those on the perfect crystal, and any on an element, but not those behind its hull of competing phases."]}}